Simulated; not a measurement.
{"formula": "CdAlSbS", "space_group": "R3m", "property": "Seebeck coefficient against doping and temperature", "of": {"carriers": "electrons"}, "method": {"name": "Boltzmann equation at a constant relaxation time, on r²SCAN's bands with spin–orbit coupling and without rVV10", "program": "The DFT code and BoltzTraP2 26.3.1", "known_error": "In our tests on 18 doped crystals with gaps under 1 eV in r²SCAN, it missed 76 measured coefficients by 24 μV/K in the median, and nine in ten by under 100."}, "notes": ["BoltzTraP2 interpolated the bands from 135 k-points that symmetry leaves distinct, and misses further points near the edges by about 1 meV.", "The undoped values hang on the gap, and the coefficient above all on the assumption that electrons and holes have the same relaxation time. At 300 K they hold only for a perfect crystal, since a real one's defects can outnumber so few carriers.", "Each mass is that of one parabolic band with as many electrons and the same conductivity or Seebeck coefficient. Those are of the electrons alone, and count the undoped crystal's own among them.", "The values without an axis are for grains of all orientations side by side.", "While one sign of carrier conducts, the coefficient depends on how the relaxation time changes with energy, and not on its length. The second set of values has scattering in proportion to the density of states, which in doped crystals missed measurements by more, nearly always falling short, and sometimes had the wrong sign.", "The highest power factor is sought among the dopings of 10¹⁷ to 10²¹ per cm³ that give the coefficient the carriers' own sign, and leave the Fermi level within 0.5 eV of the gap.", "Doping only moves the Fermi level in the static crystal's bands, which is crude at 10²¹ per cm³. Phonon drag and polarons are left out, and whether the crystal can be so doped or so heated isn't calculated.", "The remaining notes are on the crystal's structure and ground state.", "Without spin–orbit coupling, a narrow gap in r²SCAN+rVV10 of a compound of Sb, Te, Hg or Tl can be too wide as well as too narrow.", "With spin–orbit coupling a gap in r²SCAN+rVV10 is usually too narrow, so it needn't be nearer the real one than the gap without."], "caution": "Some of these results are doubtful; see the notes after them.", "values": {"net_doping_per_cm3": [1e+18, 1e+19, 1e+20, 1e+21], "seebeck_coefficient_microvolt_per_K": {"300 K": [-272, -108, -31, null], "600 K": [-359, -182, -61, null], "900 K": [-227, -230, -89, null]}, "seebeck_coefficient_with_scattering_by_density_of_states_microvolt_per_K": {"300 K": [-218, -67, -11, null], "600 K": [-304, -128, -24, null], "900 K": [-285, -172, -40, null]}, "seebeck_coefficient_by_axis_microvolt_per_K": {"a": {"300 K": [-272, -108, -31, null], "600 K": [-355, -183, -62, null], "900 K": [-147, -228, -91, null]}, "c": {"300 K": [-273, -108, -29, null], "600 K": [-365, -182, -59, null], "900 K": [-369, -232, -86, null]}}, "conductivity_over_relaxation_time_1e18_per_ohm_m_s": {"300 K": [0.15, 1.4, 11, null], "600 K": [0.14, 1.3, 10, null], "900 K": [0.24, 1.2, 10, null]}, "conductivity_over_relaxation_time_by_axis_1e18_per_ohm_m_s": {"a": {"300 K": [0.13, 1.2, 9.2, null], "600 K": [0.12, 1.1, 9.0, null], "900 K": [0.23, 1.1, 8.8, null]}, "c": {"300 K": [0.19, 1.8, 13, null], "600 K": [0.18, 1.7, 13, null], "900 K": [0.26, 1.6, 12, null]}}, "undoped_seebeck_coefficient_microvolt_per_K": {"300 K": -162, "600 K": -118, "900 K": -102}, "undoped_seebeck_coefficient_with_scattering_by_density_of_states_microvolt_per_K": {"300 K": -613, "600 K": -368, "900 K": -276}, "undoped_seebeck_coefficient_by_axis_microvolt_per_K": {"a": {"300 K": 99, "600 K": 38, "900 K": 18}, "c": {"300 K": -866, "600 K": -511, "900 K": -389}}, "undoped_conductivity_over_relaxation_time_1e18_per_ohm_m_s": {"300 K": 6.6e-05, "600 K": 0.022, "900 K": 0.19}, "undoped_conductivity_over_relaxation_time_by_axis_1e18_per_ohm_m_s": {"a": {"300 K": 7.2e-05, "600 K": 0.023, "900 K": 0.2}, "c": {"300 K": 5.4e-05, "600 K": 0.018, "900 K": 0.17}}, "undoped_carriers_of_each_sign_per_cm3": {"300 K": 260000000000000.0, "600 K": 1e+17, "900 K": 1e+18}, "fermi_level_above_the_conduction_band_bottom_eV": {"300 K": [-0.01, 0.08, 0.35, null], "600 K": [-0.09, 0.06, 0.34, null], "900 K": [-0.15, 0.01, 0.33, null]}, "conductivity_mass_in_electron_masses": {"300 K": [0.19, 0.2, 0.27, null], "600 K": [0.2, 0.21, 0.27, null], "900 K": [0.22, 0.23, 0.28, null]}, "seebeck_mass_in_electron_masses": {"300 K": [0.18, 0.18, 0.22, null], "600 K": [0.19, 0.19, 0.22, null], "900 K": [0.2, 0.2, 0.23, null]}, "highest_power_factor_over_relaxation_time_1e10_W_per_m_K2_s": {"300 K": 1.7, "600 K": 4.7, "900 K": 8.5}, "doping_at_that_power_factor_per_cm3": {"300 K": 7e+18, "600 K": 2e+19, "900 K": 4e+19}, "seebeck_coefficient_at_that_power_factor_microvolt_per_K": {"300 K": -130, "600 K": -132, "900 K": -131}, "gap_of_these_bands_eV": 0.49}, "structure": {"cell": {"a": 4.267, "c": 20.548}, "sites": [["Cd", "3a", 0, 0, 0], ["Al", "3a", 0, 0, 0.4883], ["Sb", "3a", 0, 0, 0.8657], ["S", "3a", 0, 0, 0.3769]], "relaxed_in": "r²SCAN+rVV10", "starting_structure": "a calculated one, made by putting other elements into a structure from the Materials Project or the Crystallography Open Database and relaxing it with the learned potential PET-OMat"}, "ground_state": {"method": "r²SCAN+rVV10", "program": "dft", "energy_above_hull_meV_per_atom": 36, "magnetic_order": "none"}, "notes_on_the_results": {"notes": ["The undoped crystal's own electrons and holes change the coefficient by 10 μV/K or more up to 10¹⁸ per cm³ at 900 K, and the second set's often at heavier doping and lower temperature too. Those values hang on the gap, and on giving electrons and holes the same relaxation time. r²SCAN usually makes a gap too narrow. HSE06 gives these bands a gap of 0.83 eV.", "The bands have a gap of 0.49 eV, against a gap of 0.68 eV without spin–orbit coupling.", "Within 0.3 eV of their bottom, the conduction bands have minima at Γ (one valley).", "A null Seebeck coefficient at one doping is where the Fermi level would lie over 0.5 eV beyond the gap, which wasn't calculated."]}, "run_times": {"this_property": ["r²SCAN single point, 2 runs (4 atoms): 5 s (108 k-points) and 8 s (392 k-points) on 4 vCPUs.", "r²SCAN single point with band energies, 4 runs (4 atoms, 242 k-points): from 4 s (bands at 12 k-points) to 12 s (bands at 150 k-points) on 4 vCPUs, summing to 28 s.", "r²SCAN+SOC single point with band energies, 4 runs (4 atoms, 196 k-points): from 12 s (bands at 3 k-points) to 45 s (bands at 52 k-points) on 4 vCPUs, summing to 92 s.", "BoltzTraP2, band interpolation and Boltzmann transport (4 atoms, 6 bands, 135 irreducible k-points): 10 s on 4 vCPUs (AMD EPYC).", "BoltzTraP2, band interpolation and search for valleys (4 atoms, 6 bands, 135 irreducible k-points): 10 s on 4 vCPUs (AMD EPYC).", "Together these used 10 vCPU-minutes."]}}